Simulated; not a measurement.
{"formula": "ScMnPt2", "space_group": "Pmmm", "property": "Bader charges", "method": {"name": "r²SCAN, with Bader's analysis of the density", "program": "our DFT code", "known_error": "In our tests on over 100 crystals, our DFT code's and VASP's mean charges of an element differed by 0.01 e in the median, and by about 0.3 e at most, in perchlorates, where our DFT code's match a calculation with all the electrons."}, "notes": ["A Bader charge is not an oxidation state: in a salt it's usually smaller, and in an alloy it also counts how the atoms share the space.", "Our own script averages the atoms' charges, and gives any maximum of the density on a bond between two like atoms of a non-metal or metalloid to those atoms.", "Electrons between the atoms, as in an electride, count as an atom's unless the density has a maximum there.", "The values leave out spin–orbit coupling.", "The remaining notes are on the crystal's structure and ground state.", "r²SCAN can give a metal moments that are too large, or that the real one lacks, and can choose the wrong order."], "caution": "The crystal's structure or ground state is in some doubt; see the notes after the results.", "structure": {"cell": {"a": 3.211, "b": 3.455, "c": 5.87}, "sites": [["Sc", "1a", 0, 0, 0], ["Mn", "1c", 0, 0, 0.5], ["Pt", "2t", 0.5, 0.5, 0.2594]], "relaxed_in": "r²SCAN", "starting_structure": "a calculated one from the Alexandria database"}, "values": {"mean_charges_e": {"Sc": 1.68, "Mn": 0.94, "Pt": -1.31}, "mean_basin_volumes_Å3": {"Sc": 9.6, "Mn": 11.0, "Pt": 22.3}}, "ground_state": {"method": "r²SCAN", "program": "our DFT code", "energy_above_hull_meV_per_atom": 26, "magnetic_order": "antiferromagnetic"}, "notes_on_the_results": {"notes": ["The remaining notes are on the crystal's structure and ground state.", "The crystal's relaxation began in space group P4/mmm with 4 atoms in the primitive cell, and didn't keep that symmetry.", "The crystal lies 26 meV per atom above another structure of this formula, one from OQMD in space group P4/mmm.", "Against the structure on which the magnetic orders were first compared, the lowest one's relaxation strains the crystal by up to 3.8%."]}, "run_times": {"this_property": ["Our DFT code, r²SCAN single point with Bader charges (8 atoms, 1,568 k-points, spin-polarised): 48 s on 16 vCPUs (Intel Xeon)."]}}